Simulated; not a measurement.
{"formula": "Y3IrO6", "space_group": "R-3", "property": "point defect", "of": {"defect": "Y vacancy"}, "method": {"name": "HSE06 supercell at one k-point, with the atoms held where r²SCAN left them after a search in PBEsol, and corrected for its size", "program": "VASP 6.6.1, with our DFT code for the band gap and the permittivities, and pydefect 0.10.1 for the correction", "known_error": "This sort of defect wasn't checked systematically, but donors' levels deeper than 0.1 eV were 0.3 eV from measured ones on average, and anion vacancies' 0.5 eV."}, "notes": ["Charges from +1 to −3 were calculated, in a supercell of 60 atoms whose images lie 9.7 Å apart. There, at one mean-value k-point, away from Γ, VASP relaxed 42 defect structures with PBEsol, and then, with r²SCAN, the best at each charge that the defect held. A relaxation stops, often at its first step in the second functional, once it is predicted to gain under 4 meV more in the first or 8 meV in the second, and that gain is counted. One that runs out of steps may have up to 50 meV left. The size correction (after Kumagai and Oba) uses a static permittivity of 13.2 to 13.6 by axis.", "At a charge of −1 or above, the vacancy's holes can bond the anions around it in many ways. So further starting structures brought those anions together, or moved one towards the empty site. The most promising new structures, if any, were also relaxed in r²SCAN, and count where it finds them clearly lower. A still lower one isn't ruled out.", "Each charge's spin was chosen at a k-point that splits degenerate levels, and in PBEsol unless another came close there, so a higher one may be the true one.", "In such a compound of Ir, HSE06's gap may be too wide as well as too narrow, and the levels' depths err with it.", "The remaining notes are on the crystal's structure and ground state.", "In our tests on compounds of Rh, Ir, Pd, Pt or Au with oxygen or a halogen, the gap in r²SCAN was typically 30 to 50% narrower than HSE06's, which may itself be too wide.", "With spin–orbit coupling a gap in r²SCAN is usually too narrow, so it needn't be nearer the real one than the gap without."], "caution": "Some of these results are doubtful; see the notes after them.", "values": {"host_band_gap_eV": 3.85, "stable_charges": [0, -1, -2, -3], "further_charges_may_be_stable": true, "transition_levels": [{"charges": "0/-1", "above_valence_band_eV": null, "below_conduction_band_eV": null}, {"charges": "-1/-2", "above_valence_band_eV": 1.14, "below_conduction_band_eV": 2.71}, {"charges": "-2/-3", "above_valence_band_eV": 1.53, "below_conduction_band_eV": 2.32}]}, "structure": {"cell": {"a": 9.669, "c": 9.996}, "sites": [["Y", "18f", 0.0464, 0.267, 0.1865], ["Ir", "3a", 0, 0, 0], ["Ir", "3b", 0, 0, 0.5], ["O", "18f", 0.0305, 0.197, 0.8939], ["O", "18f", 0.0366, 0.2094, 0.4017]], "relaxed_in": "r²SCAN", "starting_structure": "a calculated one from the Alexandria database"}, "ground_state": {"method": "r²SCAN", "program": "our DFT code", "energy_above_hull_meV_per_atom": 78, "magnetic_order": "none"}, "notes_on_the_results": {"notes": ["VASP then ran HSE06 on three of the defect's structures and on the perfect cell, with the atoms held. Those are the states that were stable in r²SCAN or might become so, and the hybrid hasn't tested any other charge. The valence-band top is the perfect cell's highest level, moved by r²SCAN's step from its k-point to the true top, and the gap of 3.9 eV is HSE06's by our DFT code. These values leave out spin–orbit coupling, which narrows the ground state's gap by 0.21 eV.", "As the Fermi level rises through the gap, the defect's charge goes from 0 to −1, then −2, then −3. (0/−1) isn't settled: at a charge of 0, a further hole may well be held like the one before it, but this method can't show by how much. (−1/−2) lies 1.14 eV above the valence-band top and 2.71 eV below the conduction-band bottom. (−2/−3) lies 1.53 eV above the valence-band top and 2.32 eV below the conduction-band bottom. It isn't known whether the defect can turn positive.", "Counting from the valence-band top, the study from r²SCAN's energies, in the same gap, has (0/−1) not settled; (−1/−2) at 1.31 eV; (−2/−3) at 1.75 eV.", "At a charge of −3, its 6 nearest O (at first 2.21 to 2.33 Å away) move by 0.1 to 0.4 Å outwards. At a charge of −2, with one unpaired electron and 73% of the atoms' spin on one Ir, its 6 nearest O (at first 2.21 to 2.33 Å away) move by 0.1 to 0.4 Å outwards. At a charge of −1, with two unpaired electrons and 73% of the atoms' spin on two Ir, its 6 nearest O (at first 2.21 to 2.33 Å away) move by 0.1 to 0.4 Å outwards.", "At a charge of −2, HSE06 leaves a force of 0.7 eV/Å, net of any in the perfect cell, on an atom, so that state might gain up to some tenths of an eV by relaxing.", "The study in r²SCAN has these doubts, which the hybrid hasn't tested. With the Fermi level at the conduction-band bottom, Ir on Y's site and a distant vacancy of Ir together cost 6.2 eV less, so there this vacancy may turn into such a pair."]}, "run_times": {"this_property": ["Our DFT code, r²SCAN single point (20 atoms, 54 k-points): 11 s on 4 vCPUs (Intel Xeon 6975P-C).", "Our DFT code, HSE06 single point with band energies (20 atoms, 54 k-points, bands at 1 k-point): 72 s on 16 vCPUs (AMD EPYC).", "Our DFT code, r²SCAN single point with band energies (20 atoms, 81 k-points, bands at 4 k-points): 7 s on 4 vCPUs (AMD EPYC).", "Our DFT code, r²SCAN DFPT Γ-point phonons, permittivity and Born charges with their ground state (20 atoms, 54 k-points, further k-points of its own for the field's response): 2.7 min on 4 vCPUs (Intel Xeon 6975P-C).", "pydefect, finite-size charge corrections, 47 runs: 1 to 4 s each on 4 vCPUs, summing to 1.8 min.", "Its runs, timed or not, include those on the perfect crystal, and the semilocal search for the defect's structures."]}}